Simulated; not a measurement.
{"formula": "CdAs2", "space_group": "I4_122", "property": "surface energy and band edges", "of": {"face": "(2 1 1)", "terminations": ["half a plane of Cd, with As at 1.41 Å beneath it as cut", "half a plane of Cd, with As at 0.18 Å beneath it as cut"]}, "method": {"name": "r²SCAN+rVV10 on a slab, with HSE06 for the band edges that are marked so", "program": "dft", "known_error": "In our tests on ten faces, ionisation energies were on average 0.4 eV off in HSE06 and 0.8 in r²SCAN, and up to 1.1 and 1.7 too low (MgO), and seven faces' affinities 0.3 and 0.4 eV off on average, and up to 0.9 and 1.2; the surface energy is untested."}, "notes": ["The band edges given are the crystal's own.", "Broken As–As bonds may be left dangling, and a face that rebonds can have a far lower energy and other band edges.", "The surface stress is rough: in our test on one face of a metal, it went from 0.8 to 1.9 N/m with the mesh and the thickness.", "The cut leaves half of one plane on each side, and a face that ends in a whole plane can have very different values.", "The cut breaks 7.6 Cd–As (2.70 Å) and 1.9 As–As (2.44 Å) bonds per nm², for the two new faces together.", "The slab's two sides differ, so its energy and stress are their means, and any pair of numbers is in the order of the terminations.", "The slab is bare and stoichiometric. A learned potential (PET-OMat) chose its cut and starting positions, from which r²SCAN+rVV10 relaxed it, with its middle held. A reconstruction may have been missed."], "caution": "Some of these results are doubtful; see the notes after them.", "values": {"mean_surface_energy_J_per_m2": 0.78, "ionisation_energy_eV": [4.86, 5.14], "electron_affinity_eV": [4.25, 4.52], "ionisation_energy_hse06_eV": [4.97, 5.23], "electron_affinity_hse06_eV": [4.04, 4.31], "work_function_eV": [4.73, 5.0], "mean_tensile_surface_stress_averaged_over_directions_N_per_m": 0.4, "outer_atoms_move_out_from_slab_middle_A": [{"Cd": -0.95}, {"Cd": -0.01}]}, "structure": {"cell": {"a": 7.98, "c": 4.693}, "sites": [["Cd", "4a", 0, 0, 0], ["As", "8f", 0.4397, 0.25, 0.125]], "relaxed_in": "r²SCAN+rVV10", "starting_structure": "a calculated one from the Materials Project", "slab": {"atoms": 84, "thickness_A": 19.9, "surface_cell": {"a": 9.02, "b": 12.22, "gamma": 72.6}}}, "ground_state": {"method": "r²SCAN+rVV10", "program": "dft", "energy_above_hull_meV_per_atom": 0, "magnetic_order": "none"}, "notes_on_the_results": {"notes": ["Relaxing forms new Cd–As bonds of 2.61 Å in place of severed ones.", "It moves As atoms by up to 2.1 Å, so the values are of a face that has rearranged, and may no longer end as it was cut.", "The slab has no gap, because its faces have states of their own or charge passes between them. Moments or a larger reconstruction could open a gap and lower the energy.", "HSE06 was run on a mesh that is coarse for a slab with no gap, so its band edges are less sure.", "Another cut of this face gives 0.67 J/m², as the mean of its two sides.", "The remaining notes are on the crystal's structure and ground state.", "At its size, the gap in r²SCAN+rVV10 is typically 20 to 40% too narrow, by our tests, and can be under half the real one."]}, "run_times": {"this_property": ["The learned potential PET-OMat, first guess at the structure, which DFT may not use (6 atoms): 8 s on 4 vCPUs (Intel Xeon).", "The learned potential PET-OMat, screening and relaxations of candidate slabs, 3 runs (at most 128 atoms): from 26 s (1 face) to 3.8 min (13 faces) on 16 vCPUs, summing to 4.7 min.", "r²SCAN+rVV10 single point, 28 runs: from 25 s (12 atoms, 120 k-points) to 26 min (60 atoms, 30 k-points, cell with vacuum) on 16 vCPUs, summing to 2.0 h.", "r²SCAN+rVV10 single point, 4 runs: from 14 s (6 atoms, 240 k-points) to 2.7 min (6 atoms, 1,242 k-points) on 4 vCPUs, summing to 4.3 min.", "r²SCAN+rVV10 single point, 3 runs (cell with vacuum): from 7.2 min (72 atoms, 42 k-points) to 23 min (84 atoms, 30 k-points) on 32 vCPUs (AMD EPYC), summing to 39 min.", "r²SCAN+rVV10 relaxation in a fixed cell, 14 runs (cell with vacuum): from 3.6 min (48 atoms, 10 k-points, 3 steps) to 2.2 h (84 atoms, 12 k-points, 4 steps) on 16 vCPUs, summing to 4.7 h.", "r²SCAN+rVV10 single point with band energies, 5 runs (cell with vacuum): from 6.2 min (48 atoms, 18 k-points, bands at 18 k-points) to 44 min (72 atoms, 12 k-points, bands at 17 k-points) on 16 vCPUs, summing to 94 min.", "r²SCAN+rVV10 single point with band energies (6 atoms, 6×6×6 k-mesh, bands at 1 k-point): 7 s on 4 vCPUs (AMD EPYC).", "HSE06 single point with band energies (6 atoms, 6×6×6 k-mesh, bands at 3 k-points): 2.0 min on 16 vCPUs (AMD EPYC).", "HSE06 single point, 3 runs (cell with vacuum): from 23 min (30 atoms, 12 k-points) to 53 min (36 atoms, 8 k-points) on 16 vCPUs, summing to 1.7 h.", "HSE06 single point, 3 runs (6 k-points, cell with vacuum): from 19 min (48 atoms) to 45 min (60 atoms) on 32 vCPUs (AMD EPYC), summing to 99 min.", "Together these used 236 vCPU-hours.", "These runs were for 6 cuts of its faces together."]}}